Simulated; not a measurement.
{"formula": "Fe4Ir5Zn", "space_group": "P4/mmm", "property": "orbital make-up of the electronic states", "method": {"name": "r²SCAN, with Löwdin's projections of the states", "program": "our DFT code", "known_error": "In our tests on 61 crystals, our DFT code and VASP agreed within 0.05 eV on a centre and 1 point on a share nine times in ten, but another choice of orbitals often changes a share by 10 to 60% of itself, and typically moves a centre by 0.1 eV, or by 0.3 for an early metal's d and 0.7 for a metal's p."}, "notes": ["Our DFT code projects the states on free atoms' orbitals, made orthogonal by Löwdin's method, and our own script averages over energy, so counts and shares are approximate.", "A shell's centre is the mean energy of the middle 80% of its filled states, over all its element's atoms, and its marks are the means around their 10% and 90% points. Its count includes its share of the bonds, so a formally empty shell has one too.", "In our tests against measurement (in arXiv:1505.05245 and arXiv:2007.11150), r²SCAN put the d states of Zn and Cd 1.6 to 3.2 eV too high.", "Energies are from the Fermi level, and states are counted down to −12 eV, or −17 for Zn 3d. A shell may have gaps between its marks, so its centre is a mean and needn't be a level. Weight in a distant band can pull a mark far out, and the centre too.", "Densities of states are of both spins, and are converged to about 5%, except beside narrow peaks and in dips. Those at the Fermi level are averaged over about 0.1 eV, so beside a steep edge they take in its tail.", "The rest of the states lies in shells that aren't named, such as most elements' outer s, or in no orbital, as between the atoms. Most metals' empty p shells aren't projected on, so their neighbours' counts and shares take in part of that weight.", "These states are calculated without spin–orbit coupling, which would split Ir 5d.", "The remaining notes are on the crystal's structure and ground state.", "r²SCAN puts the magnetic metals Cr, Fe and Co too low in energy beside many of their compounds, so one that has been made can seem unstable, most of all where that element is among its competing phases.", "r²SCAN can give a metal moments that are too large, or that the real one lacks, and can choose the wrong order."], "caution": "The crystal's structure or ground state is in some doubt; see the notes after the results.", "structure": {"cell": {"a": 2.992, "c": 14.968}, "sites": [["Fe", "2g", 0, 0, 0.1003], ["Fe", "2g", 0, 0, 0.3011], ["Ir", "1c", 0.5, 0.5, 0], ["Ir", "2h", 0.5, 0.5, 0.1996], ["Ir", "2h", 0.5, 0.5, 0.3988], ["Zn", "1b", 0, 0, 0.5]], "relaxed_in": "r²SCAN", "starting_structure": "a calculated one from the Alexandria database"}, "values": {"filled_shells": {"Fe 3d": {"electrons_per_atom": 6.4, "centre_eV": -3.91, "lower_mark_eV": -5.9, "upper_mark_eV": -1.4}, "Ir 5d": {"electrons_per_atom": 8.2, "centre_eV": -3.27, "lower_mark_eV": -5.9, "upper_mark_eV": -1.0}, "Zn 3d": {"electrons_per_atom": 10.0, "centre_eV": -7.14, "lower_mark_eV": -7.6, "upper_mark_eV": -5.6}}, "states_at_the_fermi_level_per_eV_per_atom": 0.25, "mean_states_per_eV_per_atom_in_ranges_from_the_fermi_level": {"−1.5 to 0 eV": 0.79, "−0.3 to 0 eV": 0.35, "0 to 0.3 eV": 0.19, "0 to 1.5 eV": 0.94}, "shares_at_the_fermi_level_percent": {"Ir 5d": 59, "Fe 3d": 30, "Zn 3d": 1, "the rest": 11}, "states_at_the_fermi_level_per_eV_per_atom_of_its_element": {"Fe 3d": 0.18, "Ir 5d": 0.3, "Zn 3d": 0.02}}, "ground_state": {"method": "r²SCAN", "program": "our DFT code", "energy_above_hull_meV_per_atom": 11, "magnetic_order": "antiferromagnetic"}, "notes_on_the_results": {"notes": ["Within 1.5 eV of the Fermi level the density of states, per eV and atom and averaged over about 0.1 eV, is highest (2.27) at the upper end of that range. Within 1.5 eV of the Fermi level it is lowest (0.16) at +0.30 eV.", "The remaining notes are on the crystal's structure and ground state.", "The crystal's relaxation moved far from the starting structure."]}, "run_times": {"this_property": ["Our DFT code, r²SCAN single point with density of states (20 atoms, 243 k-points, 1,280-point k-mesh for the density of states, spin-polarised): 52 s on 16 vCPUs (AMD EPYC)."]}}